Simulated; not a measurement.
{"formula": "MnTiO3", "space_group": "R-3", "property": "a first look at the phonon spectrum and its stability", "method": {"name": "harmonic phonons in a learned potential, starting from the crystal as relaxed in r²SCAN+U (U = 1.7 eV on Mn and 1.4 eV on Ti)", "program": "the learned potential PET-OMat", "settings": {"potential": "PET-OMat"}, "run_in": "PET-OMat", "by_quantity": ["standard entropy: PET-OMat, harmonic, on a structure that the potential relaxed and DFT didn't, at 298 K", "heat capacity: PET-OMat, harmonic, at constant volume, on a structure that the potential relaxed and DFT didn't, at 298 K", "highest phonon at Γ without LO–TO splitting: PET-OMat, harmonic, on a structure that the potential relaxed and DFT didn't"], "in_general": "The potential, and not DFT, relaxes the crystal. Force constants come from moving each atom in a supercell. A potential has no electric fields or spins, so the LO–TO splitting is missing. In PET-MAD, 14 of 217 non-magnetic crystals known at room temperature have imaginary modes, and nine in ten of the stable ones' entropies lie within 8% of measured ones (CRC Handbook; Robie and Hemingway, 1995). The potential gives the forces, and no DFT is run. Our own scripts relax the crystal, and find the force constants and frequencies at the calculated wavevectors. phonopy interpolates, and the scripts sum over its modes."}, "notes": ["Dispersion: every mode's frequency in cm⁻¹ along three lines from Γ, in the reciprocal axes of the conventional cell, up to the wave that doubles the primitive cell. A point with * is interpolated."], "values": {"has_no_imaginary_phonon_by_a_learned_potential": true, "lowest_optical_phonon_at_Γ_(negative_if_imaginary)_by_a_learned_potential_in_cm⁻¹": 150, "highest_phonon_at_Γ_without_the_LO_shift_by_a_learned_potential_in_cm⁻¹": 652, "lowest_phonon_among_the_waves_that_double_the_cell_(negative_if_imaginary)_by_a_learned_potential_in_cm⁻¹": 99, "most_imaginary_phonon_(negative_or_0_if_there_is_none)_by_a_learned_potential_in_cm⁻¹": 0, "top_of_the_phonon_spectrum_by_a_learned_potential_in_cm⁻¹": 708, "mean_phonon_frequency_by_a_learned_potential_in_cm⁻¹": 337, "ratio_of_the_lowest_phonon_gap's_upper_edge_to_its_lower_(1_if_there_is_no_gap)_by_a_learned_potential": 1, "zero-point_energy_by_a_learned_potential_in_meV_per_atom": 62.7, "vibrational_entropy_at_298_K_by_a_learned_potential_in_J/(K·mol_of_atoms)": 19.2, "harmonic_heat_capacity_at_298_K_by_a_learned_potential_in_J/(K·mol_of_atoms)": 19.7}, "structure": {"cell": {"a": 5.143, "c": 14.29}, "sites": [["Mn", "6c", 0, 0, 0.1408], ["Ti", "6c", 0, 0, 0.3525], ["O", "18f", 0.015, 0.3775, 0.9227]], "relaxed_in": "r²SCAN+U (U = 1.7 eV on Mn and 1.4 eV on Ti)", "starting_structure": "a measured one from the Crystallography Open Database"}, "notes_on_the_results": {"notes": ["Harmonic phonons in the learned potential PET-OMat, which learned PBE, from moving each atom in a supercell at least 10 Å across. The potential itself relaxed the crystal, to 11.28 Å³ per atom, and every value here is for that structure, which DFT didn't relax. The potential has no electric fields, so a polar insulator's LO–TO splitting is missing, and the top of its spectrum may be too low. PET-OMat learned the oxides and fluorides of Mn with a Hubbard U. PET-OMat takes no spins as input, and learned mostly from parallel ones.", "Stability: no mode is imaginary at the wavevectors that were calculated, and the interpolation finds none between them, though it can miss a weak instability to a uniform strain.", "At Γ the optical modes are at 150, 195 (×2), 199 (×2), 209, 222, 243 (×2), 256 (×2), 301 (×2), 326, 352, 380 (×2), 436, 444 (×2), 457, 487 (×2), 575 (×2), 651 and 652 cm⁻¹. The whole spectrum's top is 708 cm⁻¹.", "On the zone's boundary, where a wave doubles the cell, the lowest mode at each point is 99 cm⁻¹ at q = (0, 1/2, 1), 103 cm⁻¹ at q = (0, 0, 3/2) and 105 cm⁻¹ at q = (1/2, 0, 1/2). The softest has 44% of its kinetic energy on Ti, 41% on Mn and 15% on O. Ti moves furthest. Here q is in the reciprocal axes of the conventional cell.", "The spectrum has no gap wider than 6 cm⁻¹.", "The mean frequency is 337 cm⁻¹. By element it is 181 for Mn, 301 for Ti and 401 for O. At 298 K the root-mean-square displacement along one axis, averaged over all directions, is 0.081 Å for Mn, 0.069 Å for Ti and 0.081 Å for O.", "The zero-point energy is 62.7 meV per atom, and the vibrational free energy, with it, is 37 meV per atom at 298 K, −49 at 600 K and −219 at 1000 K. At 298 K the entropy is 19.2 and the heat capacity at constant volume 19.7 J/(K·mol of atoms), which is 79% of 3R. These leave out anharmonicity, thermal expansion and any part of the electrons or spins.", "Along (ζ, 0, 0), ζ = 0: 0 (×3), 150, 195 (×2), 199 (×2), 209, 222, 243 (×2), 256 (×2), 301 (×2), 326, 352, 380 (×2), 436, 444 (×2), 457, 487 (×2), 575 (×2), 651, 652; ζ = 3/4*: 85, 116, 127, 147, 153, 176, 185, 201, 219, 235, 243, 256, 265, 292, 303, 309, 333, 343, 372, 376, 419, 424, 456, 502, 524, 536, 582, 586, 644, 704; ζ = 3/2: 99, 126, 132, 136, 155, 165, 187, 197, 202, 239, 248, 261, 278, 295, 295, 311, 335, 345, 373, 373, 416, 420, 458, 472, 546, 571, 572, 619, 668, 678.", "Along (ζ, ζ, 0), ζ = 0: as above; ζ = 1/3*: 107, 125, 128, 149, 159, 168, 185, 192, 209, 241, 266, 276, 281, 291, 305, 311, 328, 331, 365, 384, 415, 422, 428, 451, 536, 561, 602, 635, 677, 683; ζ = 1/2: 99, 126, 132, 136, 155, 165, 187, 197, 202, 239, 248, 261, 278, 295, 295, 311, 335, 345, 373, 373, 416, 420, 458, 472, 546, 571, 572, 619, 668, 678.", "Along (0, 0, ζ), ζ = 0: as above; ζ = 3/4*: 63 (×2), 106, 154, 157 (×2), 209 (×2), 217, 238, 244 (×2), 267 (×2), 311 (×2), 330, 337, 369 (×2), 439, 447 (×2), 500 (×2), 511, 566 (×2), 643, 683; ζ = 3/2: 103 (×2), 123 (×2), 140, 201, 203, 208 (×2), 226, 253 (×2), 275 (×2), 321 (×2), 322, 342, 350 (×2), 446, 448 (×2), 518 (×2), 552 (×2), 559, 654, 696."]}, "run_times": {"this_calculation": ["The learned potential PET-OMat, relaxation, and finite-displacement phonons in a supercell (80 atoms, 60 displacements): 17 s on 4 vCPUs (Intel Xeon).", "phonopy, phonon spectrum and thermal properties from given force constants (10 atoms): 2 s on 4 vCPUs (Intel Xeon).", "phonopy, phonon dispersion from given force constants (10 atoms): 1 s on 4 vCPUs (Intel Xeon).", "Together these used 80 vCPU-seconds."]}}